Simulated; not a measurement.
{"formula": "SrPt6Al12", "space_group": "R-3m", "property": "relaxed structure and formation energy", "method": {"name": "r²SCAN", "program": "our DFT code", "known_error": "On alloys and other crystals with few anions or none in our tests, it missed measured formation enthalpies by 0.05 eV per atom and volumes by 1.5% on average. Its competing phases and elements may have used any of our builds. Put on one zero, their energies agreed within 0.13 meV per atom in nine of ten, but about one magnetic run in fifty ended in another state."}, "notes": ["A learned potential took the relaxation's first steps, and DFT finished it. No distortion of lower symmetry was looked for, except any that an order of spins or orbitals brings, so the crystal may be unstable against one.", "The values with spin–orbit coupling rest on a further run, with no atom moved. All the others leave it out. In our tests on six compounds, our DFT code and VASP differed by 0.01 eV per atom on average in the coupling's effect on the formation energy.", "The hull is built from a list of measured and predicted phases of these elements, in the same method. Most of those were relaxed by a learned potential and then loosely by DFT, which in a few left the potential's cell as it was.", "In our tests the cohesive energies of 22 transition metals missed by 0.4 eV per atom on average, and a compound carries its elements' errors in proportion.", "The states at the Fermi level are averaged over about 0.1 eV.", "A label such as Al1 counts that element's sites, in the structure's order.", "The formation energy is relative to fcc Sr (ferromagnetic in r²SCAN, unlike the real metal; the moments lower that metal by about 8 meV per Sr atom), fcc Pt and fcc Al.", "Our list of phases has no other structure of this formula, so none was compared."], "structure": {"cell": {"a": 11.453, "c": 8.621}, "sites": [["Sr", "3a", 0, 0, 0], ["Pt", "18h", 0.1417, 0.8583, 0.5849], ["Al", "18g", 0.3825, 0, 0.5], ["Al", "18h", 0.0871, 0.9129, 0.3205]], "relaxed_in": "r²SCAN", "before_relaxation": {"source": "a calculated one from the Alexandria database", "space_group": "R-3m", "cell": {"a": 11.505, "c": 8.693}, "sites": [["Sr", "3a", 0, 0, 0], ["Pt", "18h", 0.1426, 0.8574, 0.5841], ["Al", "18g", 0.3834, 0, 0.5], ["Al", "18h", 0.0863, 0.9137, 0.3202]]}}, "values": {"formation_energy_eV_per_atom": -0.886, "energy_above_hull_meV_per_atom": 79, "cohesive_energy_eV_per_atom": 5.04, "band_gap_eV": 0.0, "states_at_fermi_level_per_eV_per_atom": 0.12, "unenhanced_sommerfeld_coefficient_mJ_per_K2_per_mol_of_atoms": 0.27, "density_g_per_cm3": 8.05, "volume_Å3_per_atom": 17.18, "magnetic_order": "none", "formation_energy_with_spin_orbit_eV_per_atom": -0.874, "band_gap_with_spin_orbit_eV": 0.0, "states_at_fermi_level_with_spin_orbit_per_eV_per_atom": 0.12, "dimensions_of_bonding": 3, "is_polar": false, "nearest_neighbours_Å": {"Pt–Al": 2.51, "Sr–Al": 3.26}, "neighbours": {"Sr": "18 Al (6 at 3.26 and 12 at 3.85 Å) and 6 Pt at 3.87 Å", "Pt": "8 Al (7 at 2.51 to 2.59 and 1 at 2.92 Å), 2 Pt at 3.17 Å and 1 Sr at 3.87 Å", "Al1": "4 Pt (2 at 2.51 and 2 at 2.58 Å), 7 Al at 2.69 to 3.39 Å and 2 Sr at 3.85 Å", "Al2": "4 Pt (1 at 2.52, 2 at 2.59 and 1 at 2.92 Å), 5 Al (2 at 2.78, 2 at 2.99 and 1 at 3.16 Å) and 1 Sr at 3.26 Å"}, "lowest_mixture_of_other_formulas": [{"formula": "PtAl2", "space_group": "Fm-3m", "share_of_atoms": 0.474, "formation_energy_eV_per_atom": -0.966, "structure_is_from": "the Materials Project"}, {"formula": "Sr2Pt9Al16", "space_group": "Immm", "share_of_atoms": 0.355, "formation_energy_eV_per_atom": -1.007, "structure_is_by_analogy": true}, {"formula": "Sr2Pt3Al8", "space_group": "P4_2/nmc", "share_of_atoms": 0.171, "formation_energy_eV_per_atom": -0.875, "structure_is_from": "OQMD"}], "energy_above_that_mixture_meV_per_atom": 79}, "notes_on_the_results": {"notes": ["No lower state came from starting with parallel spins."]}, "run_times": {"relaxation_and_ground_state": ["The learned potential PET-MAD, first guess at the structure, which DFT may not use (19 atoms): 17 s on 4 vCPUs (AMD EPYC).", "Our DFT code, r²SCAN single point, 3 runs (19 atoms): from 7 s (100 k-points, light settings) to 18 s (28 k-points, spin-polarised) on 4 vCPUs, summing to 39 s.", "Our DFT code, r²SCAN single point, 3 runs (19 atoms): from 7 s (100 k-points, spin-polarised, light settings) to 9 s (7×7×7 k-mesh) on 16 vCPUs (AMD EPYC), summing to 24 s.", "Our DFT code, r²SCAN relaxation (19 atoms, 5×5×5 k-mesh, 6 steps): 18 s on 16 vCPUs (Intel Xeon).", "Our DFT code, r²SCAN single point with band energies (19 atoms, 175 k-points, bands at 103 k-points): 12 s on 16 vCPUs (AMD EPYC).", "Our DFT code, r²SCAN single point with density of states (19 atoms, 4×4×4 k-mesh, 8×8×8 k-mesh for the density of states): 9 s on 16 vCPUs (AMD EPYC).", "Our DFT code, r²SCAN+SOC single point with density of states (19 atoms, 4×4×4 k-mesh, 8×8×8 k-mesh for the density of states): 28 s on 16 vCPUs (AMD EPYC).", "Together these used 28 vCPU-minutes."]}}